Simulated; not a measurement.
{"formula": "Rb2Pb(OH)6", "space_group": "R-3", "property": "electric field gradients and quadrupole couplings", "method": {"name": "r²SCAN", "program": "dft", "known_error": "In our tests on 74 crystals, 83 quadrupole couplings of various elements lay typically 10% from the measured ones, and within 25% four times in five, though small ones can be far off."}, "notes": ["The gradients are for atoms at rest. Vzz is the tensor's principal value of largest size. A coupling is the size of eQVzz/h, for the isotope's tabulated quadrupole moment Q (Stone, IAEA, INDC(NDS)-0833, 2021).", "Spin–orbit coupling is left out, which can move the gradients at and beside Pb. In our tests it moved some heavy elements' by next to nothing, and Bi's in Bi₂Se₃ by over half.", "We haven't compared a gradient at Pb with measurement, so the known error doesn't cover it.", "Our tests had no ²H. Where water or a CH₃, NH₃ or NH₄ group turns, a measured coupling is an average, and can be far smaller.", "The remaining notes are on the crystal's structure and ground state.", "The gap in r²SCAN is typically 20 to 30% too narrow, by our tests."], "caution": "Some of these results are doubtful; see the notes after them.", "values": {"sites": {"Rb": {"Vzz_1e21_V_per_m2": -2.41, "asymmetry": 0.0, "Vzz_axis": "along c", "isotope": "87Rb", "quadrupole_coupling_size_MHz": 7.79, "highest_NQR_line_MHz": 3.89}, "Pb": {"Vzz_1e21_V_per_m2": -5.77, "asymmetry": 0.0}, "O": {"Vzz_1e21_V_per_m2": -11.2, "asymmetry": 0.86, "isotope": "17O", "quadrupole_coupling_size_MHz": 6.96, "highest_NQR_line_MHz": 1.88}, "H": {"Vzz_1e21_V_per_m2": 3.7, "asymmetry": 0.05, "isotope": "2H", "quadrupole_coupling_size_MHz": 0.256, "highest_NQR_line_MHz": 0.195}}}, "structure": {"cell": {"a": 6.867, "c": 12.992}, "sites": [["Rb", "6c", 0, 0, 0.2897], ["Pb", "3a", 0, 0, 0], ["O", "18f", 0.0396, 0.4597, 0.7632], ["H", "18f", 0.007, 0.5609, 0.803]], "relaxed_in": "r²SCAN", "starting_structure": "a calculated one, made by putting other elements into a structure from the Materials Project or the Crystallography Open Database and relaxing it with the learned potential PET-OMat"}, "ground_state": {"method": "r²SCAN", "program": "dft", "energy_above_hull_meV_per_atom": 0, "magnetic_order": "none"}, "notes_on_the_results": {"notes": ["Where the asymmetry is near 1, Vzz's sign and axis say little."]}, "run_times": {"this_property": ["r²SCAN single point with electric field gradients (15 atoms, 256 k-points): 16 s on 4 vCPUs (Intel Xeon)."]}}